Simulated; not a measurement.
{"formula": "TiTaNb2Mo", "space_group": "P2_1/m", "property": "orbital make-up of the electronic states", "method": {"name": "r²SCAN, with Löwdin's projections of the states", "program": "our DFT code", "known_error": "In our tests on 61 crystals, our DFT code and VASP agreed within 0.05 eV on a centre and 1 point on a share nine times in ten, but another choice of orbitals often changes a share by 10 to 60% of itself, and typically moves a centre by 0.1 eV, or by 0.3 for an early metal's d and 0.7 for a metal's p."}, "notes": ["Our DFT code projects the states on free atoms' orbitals, made orthogonal by Löwdin's method, and our own script averages over energy, so counts and shares are approximate.", "A shell's centre is the mean energy of the middle 80% of its filled states, over all its element's atoms, and its marks are the means around their 10% and 90% points. Its count includes its share of the bonds, so a formally empty shell has one too.", "Energies are from the Fermi level, and states are counted down to −17 eV. A shell may have gaps between its marks, so its centre is a mean and needn't be a level. Weight in a distant band can pull a mark far out, and the centre too.", "Densities of states are of both spins, and are converged to about 5%, except beside narrow peaks and in dips. Those at the Fermi level are averaged over about 0.1 eV, so beside a steep edge they take in its tail.", "The rest of the states lies in shells that aren't named, such as most elements' outer s, or in no orbital, as between the atoms. Most metals' empty p shells aren't projected on, so their neighbours' counts and shares take in part of that weight.", "These states are calculated without spin–orbit coupling, which would split Ta 5d."], "structure": {"cell": {"a": 5.388, "b": 4.581, "c": 7.132, "beta": 101.96}, "sites": [["Ti", "2e", 0.1274, 0.25, 0.0607], ["Ta", "2e", 0.5482, 0.25, 0.8586], ["Nb", "2e", 0.3611, 0.25, 0.4449], ["Nb", "2e", 0.9583, 0.25, 0.6506], ["Mo", "2e", 0.7424, 0.25, 0.247]], "relaxed_in": "r²SCAN", "starting_structure": "a calculated one from the Alexandria database"}, "values": {"filled_shells": {"Ti 3d": {"electrons_per_atom": 2.8, "centre_eV": -1.36, "lower_mark_eV": -3.2, "upper_mark_eV": -0.2}, "Ta 5d": {"electrons_per_atom": 3.9, "centre_eV": -1.9, "lower_mark_eV": -3.5, "upper_mark_eV": -0.4}, "Nb 4d": {"electrons_per_atom": 4.3, "centre_eV": -1.83, "lower_mark_eV": -3.5, "upper_mark_eV": -0.4}, "Mo 4d": {"electrons_per_atom": 5.4, "centre_eV": -1.93, "lower_mark_eV": -3.5, "upper_mark_eV": -0.6}}, "states_at_the_fermi_level_per_eV_per_atom": 1.04, "mean_states_per_eV_per_atom_in_ranges_from_the_fermi_level": {"−1.5 to 0 eV": 1.29, "−0.3 to 0 eV": 1.09, "0 to 0.3 eV": 1.01, "0 to 1.5 eV": 0.69}, "shares_at_the_fermi_level_percent": {"Nb 4d": 31, "Ti 3d": 28, "Ta 5d": 16, "Mo 4d": 11, "the rest": 14}, "states_at_the_fermi_level_per_eV_per_atom_of_its_element": {"Ti 3d": 1.45, "Ta 5d": 0.82, "Nb 4d": 0.81, "Mo 4d": 0.6}}, "ground_state": {"method": "r²SCAN", "program": "our DFT code", "energy_above_hull_meV_per_atom": 23, "magnetic_order": "none"}, "notes_on_the_results": {"notes": ["Within 1.5 eV of the Fermi level the density of states, per eV and atom and averaged over about 0.1 eV, is highest (1.52) at −0.70 eV. It stays above half of that from −1.98 to +0.58 eV, which reaches beyond those 1.5 eV. Within 1.5 eV of the Fermi level it is lowest (0.45) at +1.15 eV."]}, "run_times": {"this_property": ["Our DFT code, r²SCAN single point with density of states (10 atoms, 280 k-points, 1,820-point k-mesh for the density of states): 40 s on 16 vCPUs (AMD EPYC)."]}}